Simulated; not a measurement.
{"formula": "Cu3NbSe2S2", "space_group": "Cmm2", "property": "piezoelectric response", "method": {"name": "r²SCAN, from the Berry phases and stresses of strained cells, the Born charges and the vibrations at Γ, at 0 K", "program": "dft", "known_error": "In our tests of r²SCAN on three crystals like wurtzite, d₃₃ was 2 to 20% from the measured one, and a soft crystal's coefficients, or those whose electrons' and atoms' parts largely cancel, can be much further off."}, "notes": ["The coefficients are the independent ones of one domain, in Voigt's notation, with x along a and y in the plane of a and b. e is for a held strain, and d for a free crystal. Both change sign in the inverted crystal.", "The remaining notes are on the crystal's structure and ground state.", "r²SCAN puts Cu's and Ag's filled d levels too high, so such a compound's gap is typically 0.6 to 1.1 eV too narrow, and can close."], "values": {"largest_longitudinal_e_C_per_m2": 0.15, "largest_longitudinal_d_pC_per_N": 3.5, "largest_shear_d_pC_per_N": 6.4, "size_of_hydrostatic_d_pC_per_N": 0.7, "largest_longitudinal_g_mV_m_per_N": 57.3, "largest_thickness_coupling_k2_percent": 0.6, "largest_shear_thickness_coupling_k2_percent": 1.3, "largest_clamped_film_e31f_C_per_m2": 0.15, "largest_harvesting_figure_GPa": 0.38, "e_C_per_m2": {"e15": 0.09, "e24": -0.13, "e31": 0.07, "e32": -0.13, "e33": 0.0}, "d_pC_per_N": {"d15": 4.5, "d24": -6.4, "d31": 1.9, "d32": -2.8, "d33": 0.1}, "elastic_constants_GPa": {"C11": 82.4, "C12": 32.5, "C13": 16.1, "C22": 71.1, "C23": 15.5, "C33": 90.8, "C44": 20.3, "C55": 20.0, "C66": 37.6}}, "structure": {"cell": {"a": 7.763, "b": 8.004, "c": 5.568}, "sites": [["Cu", "2a", 0, 0, 0], ["Cu", "4c", 0.25, 0.25, 0.4815], ["Nb", "2a", 0, 0, 0.4952], ["Se", "4d", 0.2585, 0, 0.7445], ["S", "4e", 0, 0.2344, 0.2519]], "relaxed_in": "r²SCAN", "starting_structure": "a calculated one from the Materials Project"}, "ground_state": {"method": "r²SCAN", "program": "dft", "energy_above_hull_meV_per_atom": 0, "magnetic_order": "none"}, "notes_on_the_results": {"notes": ["The longitudinal e is largest in size along (x, y, z) = (0.00, 0.81, 0.58), at −0.15 C/m². Of that, +0.07 comes from the electrons with the atoms held, and −0.22 from the atoms' shifts, to which the vibration at 423 cm⁻¹ (67% S and 31% Nb, by kinetic energy) gives −0.18.", "A plate's most nearly longitudinal thickness vibration has a coupling k² of up to 0.6%, with the plate's normal along (x, y, z) = (0.00, 0.82, 0.57). Along it, the static permittivity with the cell held is 6.8, and the stiffness against stretching is 67 GPa. A shear thickness vibration's k² is up to 1.3%, with the normal along b. Its motion is along (x, y, z) = (0.00, 0.00, 1.00), with an e of 0.13 C/m² in size and a stiffness at zero field of 20.3 GPa. The static permittivity along that normal is 6.8.", "In a film that its substrate holds in the plane, the transverse coefficient e₃₁,f, which is the charge on its faces for a stretch in the plane, is up to 0.15 C/m² in size, with the film's normal along (x, y, z) = (0.25, 0.88, 0.40). With that normal, e₃₁,f is +0.15 C/m² for a stretch along (x, y, z) = (0.36, −0.47, 0.81), against +0.05 for one across that. Of the +0.15, −0.07 comes from the electrons with the atoms held, and +0.22 from the atoms' shifts, to which the vibration at 423 cm⁻¹ (67% S and 31% Nb, by kinetic energy) gives +0.24. The harvesting figure e₃₁,f²/ε is up to 0.38 GPa, with the normal along (x, y, z) = (0.25, 0.88, 0.40), where the film's relative permittivity is 6.9.", "In size, the largest longitudinal d is 3.5 pC/N, along (x, y, z) = (0.00, 0.82, 0.57). The largest voltage coefficient g of a plate with electrodes on its faces, which is d over the free crystal's permittivity, both along its normal, is 57.3 mV m/N, along (x, y, z) = (0.00, 0.82, 0.58). The largest shear coefficient of any cut is 6.4 pC/N in size, with the field along b, and the shear in a plane that contains the field. The hydrostatic coefficient, which is the polarisation that an equal pressure on all sides gives, is 0.7 pC/N in size. For a field along the polar axis, in whichever sense gives the larger result, the least of the three principal strain coefficients is −1.9 pC/N."]}, "run_times": {"this_property": ["r²SCAN DFPT Γ-point phonons, permittivity and Born charges with their ground state (8 atoms, 96 k-points, further k-points of its own for the field's response): 42 s on 16 vCPUs (AMD EPYC).", "r²SCAN single point with Berry-phase polarisation, 7 runs (8 atoms, 5×5×5 k-mesh): 20 to 29 s each on 4 vCPUs (AMD EPYC), summing to 3.0 min.", "Together these used 23 vCPU-minutes."]}}